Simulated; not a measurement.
{"formula": "CaGe4O9", "space_group": "C2", "property": "vacancy", "of": {"defect": "O vacancy", "site": ["O", "4c", 0.2017, 0.4211, 0.4918], "charge": 0}, "method": {"name": "r²SCAN supercell, relaxed in a fixed cell", "program": "dft", "known_error": "In 25 pure metals the vacancy's energy was 0.3 eV from the measured one on average and up to 1.1 eV off, and O's in twelve oxides 0.8 eV and up to 1.9; no alloy or metallic compound was checked, and of magnetic compounds only two oxides, whose O vacancies were 0.3 and 0.9 eV too high."}, "notes": ["It is in a supercell of 70 atoms that repeats every 10.1 Å.", "In the compound the chemical potential of O is at most its element's, and wherever it is lower, the vacancy costs less by as much.", "Only the neutral defect was calculated, though in a crystal with a gap a charged one may cost less.", "An element's sites are numbered in the order in which the structure lists them.", "The remaining notes are on the crystal's structure and ground state.", "The gap in r²SCAN is typically 20 to 30% too narrow, by our tests."], "structure": {"cell": {"a": 7.208, "b": 11.119, "c": 4.715, "beta": 116.13}, "sites": [["Ca", "2a", 0, 0, 0], ["Ge", "2a", 0, 0.6865, 0], ["Ge", "2b", 0, 0.5105, 0.5], ["Ge", "4c", 0.2249, 0.286, 0.3173], ["O", "2a", 0, 0.2295, 0], ["O", "4c", 0.1051, 0.8168, 0.8467], ["O", "4c", 0.1441, 0.5718, 0.8755], ["O", "4c", 0.2017, 0.4211, 0.4918], ["O", "4c", 0.2218, 0.6731, 0.4023]], "relaxed_in": "r²SCAN", "starting_structure": "a calculated one from the Open Quantum Materials Database"}, "values": {"formation_energy_with_its_atom_put_in_its_element_eV": 3.56, "the_same_with_no_atom_moved_eV": 4.7, "element_as": "O₂ molecules", "change_of_net_moment_muB": 0.0}, "ground_state": {"method": "r²SCAN", "program": "dft", "energy_above_hull_meV_per_atom": 27, "magnetic_order": "none"}, "notes_on_the_results": {"notes": ["Of the sites that DFT relaxed, the cheapest is O4.", "Relaxing moves the nearest atoms: 2 Ge by 0.22 to 0.35 Å inwards. The only distance that shortens by 0.4 Å or more, to under 3.6 Å, is Ge–Ge, from 3.29 to 2.62 Å.", "The crystal's gap in r²SCAN is 3.99 eV, and the vacancy leaves 2.0 electrons in it, about 0.3 eV above the valence band.", "A learned potential (PET-OMat) gave DFT its first guesses, and found no other low minimum by pushing the atoms around this vacancy. From the undistorted crystal, DFT reached the same energy. Also relaxed: O5, 0.17 eV higher (its largest move is Ge's 0.33 Å and its highest filled level lies about 1.2 eV above the valence band); O1, 0.23 eV higher (its largest move is Ge's 0.34 Å, its shortest new contact is Ge–Ge at 2.66 Å and its highest filled level lies about 0.4 eV above the valence band); O2, 0.34 eV higher (its largest move is Ge's 0.37 Å, its shortest new contact is Ge–O at 2.11 Å and its highest filled level lies about 1.1 eV above the valence band); O3, 0.37 eV higher."]}, "run_times": {"this_property": ["The learned potential PET-OMat, relaxations of a supercell with a vacancy (69 atoms, 5 defect positions): 79 s on 16 vCPUs (AMD EPYC).", "r²SCAN relaxation in a fixed cell, 11 runs (9 k-points): from 24 s (69 atoms, 6 steps) to 40 s (69 atoms, 8 steps) on 16 vCPUs, summing to 5.5 min.", "r²SCAN single point, 26 runs (69 atoms): from 14 s (9 k-points) to 35 s (24 k-points) on 16 vCPUs, summing to 12 min.", "r²SCAN single point, 2 runs (14 atoms): 9 s (45 k-points) and 16 s (120 k-points) on 4 vCPUs (AMD EPYC).", "Together these used 5.0 vCPU-hours.", "Its runs, timed or not, include those on the perfect crystal, but not any shared ones behind its element's energy."]}}